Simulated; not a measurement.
{"formula": "Sr2Ag3Ga", "space_group": "Pmm2", "property": "plasma frequency and Fermi velocity", "method": {"name": "r²SCAN", "program": "The DFT code and BoltzTraP2 26.3.1", "known_error": "In our tests on 28 metals, its plasma frequencies missed the measured ones by 13% in the median and were mostly too high, most of all in the magnets Fe and FeSn, at 1.7 and 2.6 times the measured."}, "notes": ["BoltzTraP2 interpolated the bands from 230 irreducible k-points. The sums over the Fermi surface are at 300 K, without spin–orbit coupling. The plasma frequency is Drude's, unscreened. All electrons are taken to have one mean free path λ, which isn't calculated. Correlations that make electrons heavier are left out."], "structure": {"cell": {"a": 4.126, "b": 4.724, "c": 8.081}, "sites": [["Sr", "1a", 0, 0, 0], ["Sr", "1b", 0, 0.5, 0.4973], ["Ag", "1c", 0.5, 0, 0.3346], ["Ag", "1c", 0.5, 0, 0.6792], ["Ag", "1d", 0.5, 0.5, 0.1509], ["Ga", "1d", 0.5, 0.5, 0.8238]], "relaxed_in": "r²SCAN", "starting_structure": "a calculated one from the Alexandria database"}, "values": {"plasma_frequency_eV": 4.2, "rms_fermi_velocity_1e5_m_per_s": 4.95, "resistivity_times_mean_free_path_1e-16_ohm_m2": 16.1, "lowest_plasma_frequency_eV": 3.93, "highest_plasma_frequency_eV": 4.66, "resistivity_times_mean_free_path_along_best_axis_1e-16_ohm_m2": 14.0, "resistivity_times_mean_free_path_along_worst_axis_1e-16_ohm_m2": 18.1}, "ground_state": {"method": "r²SCAN", "program": "dft", "energy_above_hull_meV_per_atom": 49, "magnetic_order": "none"}, "notes_on_the_results": {"notes": ["The plasma frequency is 4.66 eV along b, 3.97 along a and 3.93 along c, with a root mean square of 4.20. On their own k-mesh, these sums have 0.72 states per eV and atom at the Fermi level.", "The resistivity times λ is 14.0 × 10⁻¹⁶ Ω m² along b, 16.9 along a and 18.1 along c, with a harmonic mean of 16.1."]}, "run_times": {"this_property": ["r²SCAN single point with band energies (6 atoms, 280 k-points, bands at 92 k-points): 20 s on 4 vCPUs (AMD EPYC).", "r²SCAN single point with band energies, 2 runs (6 atoms, 280 k-points): 8 s (bands at 230 k-points) and 16 s (bands at 320 k-points) on 16 vCPUs (AMD EPYC).", "BoltzTraP2, band interpolation and Boltzmann transport, 2 runs (6 atoms, 5 bands): 7 s (230 irreducible k-points) and 9 s (92 irreducible k-points) on 4 vCPUs (AMD EPYC).", "Together these used 8.8 vCPU-minutes."]}}